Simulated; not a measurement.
{"formula": "Ba2Ag2CuMgF14", "space_group": "C2/c", "property": "relaxed structure and formation energy", "method": {"name": "r²SCAN", "program": "dft", "known_error": "On oxides and halides in our tests, it missed measured formation enthalpies by 0.07 eV per atom and volumes by 1% on average. Its competing phases and elements may have used any of our builds. Put on one zero, their energies agreed within 0.13 meV per atom in nine of ten, but about one magnetic run in fifty ended in another state."}, "notes": ["DFT took every step of the relaxation. No distortion of lower symmetry was looked for, except any that an order of spins or orbitals brings, so the crystal may be unstable against one.", "The hull is built from a list of measured and predicted phases of these elements, in the same method. Most of those were relaxed by a learned potential and then loosely by DFT, which in a few left the potential's cell as it was.", "In our tests the cohesive energies of 22 transition metals missed by 0.4 eV per atom on average, and a compound carries its elements' errors in proportion.", "A label such as F1 counts that element's sites, in the structure's order.", "Its gap is called direct or indirect in the zone of the magnetic cell, which is twice as large as the crystal's primitive cell and folds its bands.", "r²SCAN can choose the wrong magnetic order, or give one to a crystal that really has none."], "caution": "Some of these results are doubtful; see the notes after them.", "structure": {"cell": {"a": 13.804, "b": 5.258, "c": 14.912, "beta": 90.15}, "sites": [["Ag", "8f", 0.113, 0.4816, 0.1274], ["Ba", "8f", 0.1884, 0.4312, 0.379], ["Cu", "4a", 0, 0, 0], ["Mg", "4e", 0, 0.948, 0.25], ["F", "8f", 0.0183, 0.3673, 0.8312], ["F", "8f", 0.0395, 0.0889, 0.3823], ["F", "8f", 0.0731, 0.3044, 0.0036], ["F", "8f", 0.1122, 0.175, 0.224], ["F", "8f", 0.1194, 0.1847, 0.5421], ["F", "8f", 0.1769, 0.3006, 0.7279], ["F", "8f", 0.2482, 0.0834, 0.9178]], "relaxed_in": "r²SCAN", "before_relaxation": {"source": "a calculated one from the Materials Project", "space_group": "P-1", "cell": {"a": 5.372, "b": 7.657, "c": 15.282, "alpha": 88.48, "beta": 89.62, "gamma": 69.54}, "sites": [["Ag", "2i", 0.3547, 0.2343, 0.1278], ["Ag", "2i", 0.4076, 0.2331, 0.6278], ["Ba", "2i", 0.2257, 0.3699, 0.3743], ["Ba", "2i", 0.4024, 0.3704, 0.8746], ["Cu", "1a", 0, 0, 0], ["Cu", "1b", 0, 0, 0.5], ["Mg", "2i", 0.0709, 0.0022, 0.7518], ["F", "2i", 0.0326, 0.0856, 0.3857], ["F", "2i", 0.0674, 0.2083, 0.223], ["F", "2i", 0.0796, 0.2833, 0.5412], ["F", "2i", 0.1166, 0.9161, 0.1136], ["F", "2i", 0.1229, 0.3419, 0.73], ["F", "2i", 0.1267, 0.5115, 0.0962], ["F", "2i", 0.2068, 0.1501, 0.0096], ["F", "2i", 0.2823, 0.7893, 0.2773], ["F", "2i", 0.3532, 0.8487, 0.4907], ["F", "2i", 0.3605, 0.0283, 0.8338], ["F", "2i", 0.365, 0.7163, 0.9592], ["F", "2i", 0.3661, 0.5107, 0.5971], ["F", "2i", 0.3785, 0.972, 0.6666], ["F", "2i", 0.4733, 0.6545, 0.7716]]}}, "values": {"formation_energy_eV_per_atom": -2.585, "energy_above_hull_meV_per_atom": 68, "cohesive_energy_eV_per_atom": 3.97, "band_gap_eV": 0.2, "gap_is_direct": true, "least_direct_gap_eV": 0.2, "density_g_per_cm3": 5.18, "volume_Å3_per_atom": 13.53, "magnetic_order": "antiferromagnetic", "kind_of_order_is_decided_in_this_method": true, "net_moment_μB_per_formula_unit": 0.0, "dimensions_of_bonding": 3, "is_polar": false, "nearest_neighbours_Å": {"Cu–F": 1.89, "Mg–F": 1.99, "Ag–F": 2.06, "Ba–F": 2.66}, "neighbours": {"Ag": "6 F at 2.06 to 2.17 Å [AgF₆ octahedron, angles 82 to 104°]", "Ba": "11 F at 2.66 to 3.25 Å [1 more F at 3.41 Å]", "Cu": "6 F (2 at 1.89, 2 at 1.90 and 2 at 2.01 Å) [CuF₆ octahedron, angles 85 to 95°]", "Mg": "8 F (6 at 1.99 to 2.18 and 2 at 2.79 Å)", "F1 and F4": "1 Mg at 1.99 to 2.07 Å, 1 Ag at 2.08 to 2.16 Å and 1 Ba at 2.67 to 2.87 Å", "F2": "1 Cu at 1.90 Å, 1 Mg at 2.18 Å and 1 Ba at 2.73 Å", "F3": "1 Cu at 1.89 Å, 1 Ag at 2.14 Å (Cu–F–Ag 122°) and 1 Ba at 2.82 Å", "F5": "1 Cu at 2.01 Å, 1 Ag at 2.17 Å (Cu–F–Ag 123°) and 2 Ba at 2.92 and 2.96 Å", "F6": "1 Ag at 2.08 Å, 2 Ba at 2.66 and 2.74 Å and 1 Mg at 2.79 Å", "F7": "1 Ag at 2.06 Å and 3 Ba (1 at 2.74, 1 at 2.89 and 1 at 3.25 Å)"}, "shortest_distances_of_other_pairs_Å": {"Ag–Mg": 3.44, "Ag–Cu": 3.53, "Ag–Ba": 3.62, "Cu–Mg": 3.74, "Ba–Cu": 3.9}, "lowest_mixture_of_other_formulas": [{"formula": "Ba3Cu2F12", "space_group": "Pnnm", "share_of_atoms": 0.425, "formation_energy_eV_per_atom": -3.083, "structure_is_by_analogy": true}, {"formula": "BaAg2F8", "space_group": "I-4", "share_of_atoms": 0.275, "formation_energy_eV_per_atom": -2.065, "structure_is_by_analogy": true}, {"formula": "AgF2", "space_group": "Pbca", "share_of_atoms": 0.15, "formation_energy_eV_per_atom": -1.328, "structure_is_from": "the Materials Project"}, {"formula": "MgF2", "space_group": "P4_2/mnm", "share_of_atoms": 0.15, "formation_energy_eV_per_atom": -3.835, "structure_is_from": "the Materials Project"}], "energy_above_that_mixture_meV_per_atom": 68}, "notes_on_the_results": {"notes": ["The crystal's relaxation began in space group P-1 with 40 atoms in the primitive cell, and ended within 0.03 Å of the higher symmetry of space group C2/c.", "Through its 6 F, Ag shares faces with 2 Ba, edges with 1 Ba and 1 Mg, and corners with 2 Ba, 2 Cu and 1 Mg. Through its 11 F, Ba shares faces with 2 Ag and 1 Ba, edges with 1 Ag, 1 Ba, 1 Cu and 2 Mg, and corners with 2 Ag, 4 Ba, 2 Cu and 1 Mg. Through its 6 F, Cu shares edges with 2 Ba, and corners with 4 Ag, 4 Ba and 2 Mg. Through its 8 F, Mg shares edges with 2 Ag and 4 Ba, and corners with 2 Ag, 2 Ba and 2 Cu.", "Started from a learned potential's guess instead, DFT ends with 32 of the 40 atoms over 0.15 Å from the places that are given, by up to 0.54 Å for Mg, in a cell that is strained by up to 6%. That is 149 meV higher for all 40 atoms together, though on another k-mesh.", "The formation energy is relative to fcc Ag, bcc Ba, fcc Cu, hcp Mg and F₂ molecules.", "Another structure of this formula, one from the Materials Project in space group P-1, lies 13 meV per atom above the crystal.", "Without a U, the gap in r²SCAN of a compound with moments on an open d shell can be several times too narrow."]}, "run_times": {"relaxation_and_ground_state": ["The learned potential PET-MAD, first guess at the structure, which DFT may not use (40 atoms): 12 s on 4 vCPUs (AMD EPYC).", "r²SCAN single point, 62 runs: from 11 s (40 atoms, 40 k-points, light settings) to 4.2 min (40 atoms, 96 k-points, spin-polarised) on 16 vCPUs, summing to 73 min.", "r²SCAN relaxation, 13 runs (spin-polarised): from 23 s (40 atoms, 30 k-points, 2 steps) to 8.8 min (40 atoms, 80 k-points, 25 steps) on 16 vCPUs, summing to 38 min.", "r²SCAN single point with band energies, 2 runs (80 atoms, 96 k-points, spin-polarised): 5.6 min (bands at 109 k-points) and 7.3 min (bands at 38 k-points) on 16 vCPUs.", "Together these used 33 vCPU-hours."]}}